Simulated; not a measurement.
{"formula": "YAu5", "space_group": "Cm", "property": "relaxed structure and formation energy", "method": {"name": "r²SCAN", "program": "our DFT code", "known_error": "On alloys and other crystals with few anions or none in our tests, it missed measured formation enthalpies by 0.05 eV per atom and volumes by 1.5% on average. Its competing phases and elements may have used any of our builds. Put on one zero, their energies agreed within 0.13 meV per atom in nine of ten, but about one magnetic run in fifty ended in another state."}, "notes": ["The values with spin–orbit coupling rest on a further run, with no atom moved. All the others leave it out. In our tests on six compounds, our DFT code and VASP differed by 0.01 eV per atom on average in the coupling's effect on the formation energy.", "The hull is built from a list of measured and predicted phases of these elements, in the same method. Most of those were relaxed by a learned potential and then loosely by DFT, which in a few left the potential's cell as it was.", "In our tests the cohesive energies of 22 transition metals missed by 0.4 eV per atom on average, and a compound carries its elements' errors in proportion.", "The states at the Fermi level are averaged over about 0.1 eV.", "A label such as Au1 counts that element's sites, in the structure's order.", "The formation energy is relative to hcp Y (ferromagnetic in r²SCAN, unlike the real metal; the moments lower that metal by about 40 meV per Y atom) and fcc Au."], "structure": {"cell": {"a": 9.481, "b": 5.46, "c": 5.476, "beta": 124.56}, "sites": [["Y", "2a", 0, 0, 0], ["Au", "2a", 0.2423, 0, 0.7438], ["Au", "2a", 0.5946, 0, 0.3223], ["Au", "2a", 0.6424, 0, 0.8681], ["Au", "4b", 0.3696, 0.25, 0.3948]], "relaxed_in": "r²SCAN", "before_relaxation": {"source": "a calculated one from the Alexandria database", "space_group": "Cm", "cell": {"a": 9.54, "b": 5.489, "c": 5.633, "beta": 125.37}, "sites": [["Y", "2a", 0, 0, 0], ["Au", "2a", 0.2482, 0, 0.7552], ["Au", "2a", 0.6039, 0, 0.3438], ["Au", "2a", 0.6434, 0, 0.882], ["Au", "4b", 0.3746, 0.2497, 0.4008]]}}, "values": {"formation_energy_eV_per_atom": -0.47, "energy_above_hull_meV_per_atom": 50, "cohesive_energy_eV_per_atom": 4.01, "band_gap_eV": 0.0, "states_at_fermi_level_per_eV_per_atom": 0.5, "unenhanced_sommerfeld_coefficient_mJ_per_K2_per_mol_of_atoms": 1.17, "density_g_per_cm3": 15.28, "volume_Å3_per_atom": 19.45, "magnetic_order": "none", "formation_energy_with_spin_orbit_eV_per_atom": -0.483, "band_gap_with_spin_orbit_eV": 0.0, "states_at_fermi_level_with_spin_orbit_per_eV_per_atom": 0.48, "dimensions_of_bonding": 3, "is_polar": true, "nearest_neighbours_Å": {"Au–Au": 2.73, "Y–Au": 3.04}, "neighbours": {"Y": "16 Au at 3.04 to 3.52 Å", "Au1": "12 Au at 3.03 to 3.45 Å and 4 Y (1 at 3.30, 1 at 3.35 and 2 at 3.39 Å)", "Au2": "9 Au at 2.74 to 3.33 Å and 3 Y (2 at 3.09 and 1 at 3.52 Å) [icosahedron]", "Au3": "9 Au at 2.76 to 3.45 Å and 3 Y (1 at 3.04 and 2 at 3.30 Å) [icosahedron]", "Au4": "9 Au at 2.73 to 3.34 Å and 3 Y (1 at 3.12, 1 at 3.20 and 1 at 3.33 Å) [icosahedron]"}, "lowest_mixture_of_other_formulas": [{"formula": "YAu6", "space_group": "P4_2/ncm", "share_of_atoms": 0.583, "formation_energy_eV_per_atom": -0.448, "structure_is_by_analogy": true}, {"formula": "YAu4", "space_group": "I4/m", "share_of_atoms": 0.417, "formation_energy_eV_per_atom": -0.62, "structure_is_by_analogy": true}], "energy_above_that_mixture_meV_per_atom": 50}, "notes_on_the_results": {"notes": ["DFT reaches this structure both by itself and after a learned potential has taken the relaxation's first steps. No distortion of lower symmetry was looked for, except any that an order of spins or orbitals brings, so the crystal may be unstable against one.", "Another structure of this formula, one built by analogy with a form of YCu₅, in space group P6/mmm, lies 80 meV per atom above the crystal.", "No lower state came from starting with parallel spins."]}, "run_times": {"relaxation_and_ground_state": ["The learned potential PET-MAD, first guess at the structure, which DFT may not use (6 atoms): 9 s on 4 vCPUs (Intel Xeon).", "Our DFT code, r²SCAN single point, 6 runs (6 atoms): from 23 s (72 k-points, spin-polarised) to 61 s (9×9×9 k-mesh) on 4 vCPUs (Intel Xeon), summing to 3.8 min.", "Our DFT code, r²SCAN relaxation, 2 runs (6 atoms): 20 s (7×7×7 k-mesh, 11 steps) and 66 s (9×9×9 k-mesh, 5 steps) on 16 vCPUs.", "Our DFT code, r²SCAN relaxation (6 atoms, 5×5×5 k-mesh, 5 steps): 22 s on 4 vCPUs (Intel Xeon).", "Our DFT code, r²SCAN single point with band energies (6 atoms, 7×7×7 k-mesh, bands at 476 k-points): 9 s on 16 vCPUs (AMD EPYC).", "Our DFT code, r²SCAN single point with density of states (6 atoms, 162 k-points, 1,296-point k-mesh for the density of states): 11 s on 16 vCPUs (AMD EPYC).", "Our DFT code, r²SCAN+SOC single point with density of states (6 atoms, 162 k-points, 1,296-point k-mesh for the density of states): 25 s on 16 vCPUs (AMD EPYC).", "Together these used 52 vCPU-minutes."]}}